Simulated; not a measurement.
{"formula": "Sc(BF4)3", "space_group": "P6_3/m", "property": "orbital make-up of the electronic states", "method": {"name": "r²SCAN, with Löwdin's projections of the states", "program": "our DFT code", "known_error": "In our tests on 61 crystals, our DFT code and VASP agreed within 0.05 eV on a centre and 1 point on a share nine times in ten, but another choice of orbitals often changes a share by 10 to 60% of itself, and typically moves a centre by 0.1 eV, or by 0.3 for an early metal's d and 0.7 for a metal's p."}, "notes": ["Our DFT code projects the states on free atoms' orbitals, made orthogonal by Löwdin's method, and our own script averages over energy, so counts and shares are approximate.", "A shell's centre is the mean energy of the middle 80% of its filled states, over all its element's atoms, and its marks are the means around their 10% and 90% points. Its count includes its share of the bonds, so a formally empty shell has one too.", "What a shell has below the lowest energy that is counted, as in the 2s bands of N, O and F, is left out, so its count can be short.", "Energies are from the valence-band top, and states are counted down to −12 eV. A shell may have gaps between its marks, so its centre is a mean and needn't be a level. Weight in a distant band can pull a mark far out, and the centre too.", "The shares of the highest filled and the lowest empty state are means over any states that are degenerate with them. Those within 0.3 eV can differ, since a flatter band nearby can outweigh that state.", "The rest of the states lies in shells that aren't named, such as most elements' outer s, or in no orbital, as between the atoms. Most metals' empty p shells aren't projected on, so their neighbours' counts and shares take in part of that weight.", "The d shell of Sc is wide enough to take in part of the neighbours' states, so its weight in the filled states can be too high.", "The remaining notes are on the crystal's structure and ground state.", "The gap of a halide in r²SCAN is typically 25 to 35% too narrow, by our tests."], "structure": {"cell": {"a": 8.868, "c": 5.21}, "sites": [["Sc", "2c", "1/3", "2/3", 0.25], ["B", "6h", 0.3902, 0.095, 0.25], ["F", "6h", 0.0274, 0.4731, 0.25], ["F", "6h", 0.2194, 0.0291, 0.25], ["F", "12i", 0.2083, 0.7382, 0.5301]], "relaxed_in": "r²SCAN", "starting_structure": "a calculated one from the Alexandria database"}, "values": {"filled_shells": {"Sc 3d": {"electrons_per_atom": 0.9, "centre_eV": -3.87, "lower_mark_eV": -6.3, "upper_mark_eV": -1.2}, "B 2p": {"electrons_per_atom": 0.8, "centre_eV": -4.55, "lower_mark_eV": -5.6, "upper_mark_eV": -2.2}, "F 2p": {"electrons_per_atom": 5.5, "centre_eV": -2.3, "lower_mark_eV": -5.6, "upper_mark_eV": -0.2}}, "shares_within_0.3_eV_of_the_valence_band_top_percent": {"F 2p": 98, "B 2p": 1, "the rest": 1}, "shares_within_0.3_eV_of_the_conduction_band_bottom_percent": {"Sc 3d": 88, "F 2p": 7, "B 2p": 1, "the rest": 4}, "shares_of_the_highest_filled_state_percent": {"F 2p": 99, "B 2p": 1}, "shares_of_the_lowest_empty_state_percent": {"Sc 3d": 90, "F 2p": 4, "B 2p": 1, "the rest": 6}}, "ground_state": {"method": "r²SCAN", "program": "our DFT code", "energy_above_hull_meV_per_atom": 3, "magnetic_order": "none"}, "run_times": {"this_property": ["Our DFT code, r²SCAN single point with density of states (32 atoms, 80 k-points, 704-point k-mesh for the density of states): 23 s on 16 vCPUs (AMD EPYC)."]}}